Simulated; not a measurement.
{"formula": "Tl4CdI6", "space_group": "P4/mnc", "property": "lattice thermal conductivity", "of": {"temperature_K": 600}, "method": {"name": "the phonons' Boltzmann equation with three-phonon, four-phonon and isotope scattering, and wave-like tunnelling between branches, on forces from r²SCAN+rVV10", "program": "The DFT code, phono3py 4.13 and FourPhonon 1.3, with our own scripts for the force constants", "known_error": "In our tests near 300 K, some in PBEsol, crystals that were too anharmonic for this method or had imaginary modes came out at 0.3 to 4 times the measured value."}, "notes": ["An element's sites are numbered in the order in which the structure lists them.", "Wavevectors q are in the reciprocal axes of the conventional cell.", "The vibrations are calculated without spin–orbit coupling, which can shift them with such heavy atoms.", "The remaining notes are on the crystal's structure and ground state.", "Without spin–orbit coupling, the gap in r²SCAN+rVV10 of a halide of Tl or Pb is typically about 10% too narrow.", "With spin–orbit coupling a gap in r²SCAN+rVV10 is usually too narrow, so it needn't be nearer the real one than the gap without."], "caution": "Some of these results are doubtful; see the notes after them.", "values": {"conductivity_W_per_m_K": null}, "structure": {"cell": {"a": 9.102, "c": 9.706}, "sites": [["Tl", "8g", 0.1457, 0.6457, 0.25], ["Cd", "2a", 0, 0, 0], ["I", "4e", 0, 0, 0.2933], ["I", "8h", 0.1417, 0.3122, 0]], "relaxed_in": "r²SCAN+rVV10", "starting_structure": "a measured one from the Crystallography Open Database"}, "ground_state": {"method": "r²SCAN+rVV10", "program": "dft", "energy_above_hull_meV_per_atom": 0, "magnetic_order": "none"}, "notes_on_the_results": {"notes": ["The conductivity isn't settled, since in displacements as large as thermal motion's at 600 K the cubic forces are 38.9% of the harmonic ones, and we trust force constants of the lattice at rest only up to 30%. The fitted force constants give no imaginary phonon.", "Its phonons' widths are on average 34.1% of their frequencies, counting none as over 100%, where we trust this perturbation theory only up to 8%. Without four-phonon scattering, whose calculated rates are unsure once they are so high, the mean width would be 20.3%. The solution itself came to 0.15 W/(m K), as a mean over directions. That and the figures below may be far off, and count as no values. In our tests, crystals that were too anharmonic mostly came out at 0.4 to 0.9 times their measured conductivities, but CuI at 4 times. The force constants were fitted to the forces in 62 randomly displaced supercells, with Born charges found by perturbation theory with r²SCAN.", "By direction, the solution came to 0.15 W/(m K) in the plane of a and b, and 0.16 along c.", "The heat capacity is 1.13 MJ/(m³ K). In displacements as large as classical thermal motion's, the cubic forces are 39% of the harmonic ones. The strongest bonds set that figure, which says little of a loosely held atom. Over all the modes, most of which carry little heat, the phonons' widths are on average 34.1% of their frequencies, and would be 20.3% without four-phonon scattering. Four-phonon collisions make 32% of the scattering of those that carry the heat.", "Half of the heat is carried by phonons below 13 cm⁻¹, and nine tenths below 43, in a spectrum that reaches 162 and whose widest gap runs from 112 to 155. Half is carried by free paths of over 7.0 nm, in modes that hold 0.27% of the heat capacity. Half is carried by phonons that are faster than 1.1 km/s, and half by those that live longer than 4.0 ps. These medians follow whichever modes still carry the heat, so more scattering can raise them.", "By frequency, in steps of 10 cm⁻¹ from zero, the shares of the heat are 31, 48, 7, 3, 4, 1 and 1%, with 5% above 70. By branch, counted from the lowest at each wavevector, the first 6 carry 29, 27, 24, 1, 3 and 1%, and the other 60 together 16%.", "These are the 8 modes with the largest shares of the heat on this mesh of 343 wavevectors, each with its number of equivalent wavevectors, its frequency, speed and lifetime, and their joint share: branch 3 at q = (1/7, 0, 0), ×4, 10 cm⁻¹, 1.9 km/s, 10 ps, 8.6%; branch 3 at q = (1/7, 0, 1/7), ×8, 15 cm⁻¹, 1.9 km/s, 4.0 ps, 5.1%; branch 3 at q = (0, 0, 1/7), ×2, 10 cm⁻¹, 2.0 km/s, 12 ps, 5.1%; branch 2 at q = (1/7, 0, 0), ×4, 7 cm⁻¹, 1.3 km/s, 12 ps, 4.5%; branch 1 at q = (1/7, 0, 0), ×4, 7 cm⁻¹, 1.3 km/s, 12 ps, 4.4%; branch 2 at q = (1/7, 0, 1/7), ×8, 9 cm⁻¹, 1.2 km/s, 7.6 ps, 4.3%; branch 1 at q = (1/7, 0, 1/7), ×8, 7 cm⁻¹, 0.99 km/s, 11 ps, 3.7%; branch 3 at q = (1/7, 1/7, 0), ×4, 16 cm⁻¹, 2.0 km/s, 4.0 ps, 3.1%. The modes nearest Γ also stand for the longer waves that the mesh misses, so their shares, and those of the lowest frequencies, depend on the mesh. The four-phonon rates are sampled at random, so the lifetime and share of a mode that is scattered mostly that way can be far off.", "It would be 18% higher without four-phonon scattering, the same with one isotope of each element, and the same by relaxation times. Tunnelling between modes gives 66% of it, or 0.10 W/(m K), which is left out of the shares of the heat above. Our own correction for the longest sound waves, which phono3py's mesh samples poorly, gives 7% of the conductivity. In grains of 100 nm, whose walls scatter every phonon, it is 0.15 W/(m K), or 100% as much. That includes 0.10 W/(m K) of tunnelling, which was calculated again with the walls' scattering added to the modes' widths. Of the heat in those grains, tunnelling aside, half is carried below 14 cm⁻¹ and nine tenths below 45, and the lowest three branches carry 77%. With tunnelling, the conductivity within such a grain is 0.15 W/(m K) along a, 0.15 along b and 0.16 along c. Tunnelling isn't calculated again for the mean values without four-phonon scattering and with one isotope of each element, but is held at 0.10 W/(m K).", "By the fitted force constants, the lowest optical mode at Γ is 19 cm⁻¹, with 88% of its kinetic energy on Tl and 12% on I; and the lowest mode of the waves that double the cell, at Z, is 18 cm⁻¹, moving the atoms mostly perpendicular to c, with 73% of its kinetic energy on Tl and 25% on I (13% on I2 and 12% on I1). Under 40 cm⁻¹ the fit can be off by tens of cm⁻¹, and can hide a weak instability. A mode can be low because its atoms are heavy, so these shares needn't show which atom is held most loosely.", "At 600 K its phonons are strongly damped. Heat then also shifts their frequencies, which is left out, and can change the value by a third or more.", "A separate calculation of its harmonic spectrum, by frozen waves, found no imaginary mode at its own wavevectors.", "The remaining notes are on the crystal's structure and ground state.", "The ground state's band edges weren't searched for again with spin–orbit coupling, so its gap with that may be too wide."]}, "run_times": {"this_property": ["Drawing of randomly displaced supercells: 2 s on 4 vCPUs (AMD EPYC).", "r²SCAN+rVV10 single point, 66 runs: from 15 s (66 atoms, 2 k-points) to 91 s (110 atoms, 4 k-points) on 16 vCPUs (AMD EPYC), summing to 42 min.", "r²SCAN DFPT permittivity and Born charges with their ground state (22 atoms, 3×3×3 k-mesh, further k-points of its own for the field's response): 59 s on 16 vCPUs (AMD EPYC).", "phono3py and FourPhonon, phonon Boltzmann transport with three-phonon scattering and randomly sampled four-phonon processes, after a fit of force constants to given forces (22 atoms, 343 three-phonon q-points): 3.2 min on 16 vCPUs (AMD EPYC).", "Together these used 12 vCPU-hours."]}}